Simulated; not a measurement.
{"formula": "La5Pb3P", "space_group": "P6_3/mcm", "property": "Seebeck coefficient against doping and temperature", "of": {"carriers": "electrons"}, "method": {"name": "Boltzmann equation at a constant relaxation time, on HSE06's bands with spin–orbit coupling, as our own script fitted them to its levels and r²SCAN's", "program": "The DFT code and BoltzTraP2 26.3.1", "known_error": "In our tests on five undoped semimetals at 300 K, it had the wrong sign in two, and missed the measured coefficients by 8 to 79 μV/K, while it gave another, Fe₂VAl, a false gap of about 1 eV. In later tests with the DFT code on ScAs and WSi₂, whose bands overlap by over 1 eV, it had the right signs, and missed their small coefficients by up to 7 μV/K. In our tests on 16 doped crystals with gaps under 1 eV in r²SCAN, it missed 66 measured coefficients by 20 μV/K in the median, and nine in ten by under 70."}, "notes": ["BoltzTraP2 interpolated the bands from 111 k-points that symmetry leaves distinct, and misses further points near the edges by about 3 meV.", "Each mass is that of one parabolic band with as many electrons and the same conductivity or Seebeck coefficient. Those are of the electrons alone, and count the undoped crystal's own among them.", "The values without an axis are for grains of all orientations side by side.", "While one sign of carrier conducts, the coefficient depends on how the relaxation time changes with energy, and not on its length. The second set of values has scattering in proportion to the density of states, which in doped crystals missed measurements by more, nearly always falling short, and sometimes had the wrong sign.", "Doping only moves the Fermi level in the static crystal's bands, which is crude at 10²¹ per cm³. Phonon drag and polarons are left out, and whether the crystal can be so doped or so heated isn't calculated."], "caution": "Some of these results are doubtful; see the notes after them.", "structure": {"cell": {"a": 9.646, "c": 7.359}, "sites": [["La", "4d", "1/3", "2/3", 0], ["La", "6g", 0.2368, 0, 0.25], ["Pb", "6g", 0.5979, 0, 0.25], ["P", "2b", 0, 0, 0]], "relaxed_in": "r²SCAN", "starting_structure": "a calculated one from the Materials Project"}, "values": {"net_doping_per_cm3": [1e+18, 1e+19, 1e+20, 1e+21], "seebeck_coefficient_microvolt_per_K": {"300 K": [-68, -89, -145, -33], "600 K": [-31, -35, -70, -72], "900 K": [-29, -31, -45, -84]}, "seebeck_coefficient_with_scattering_by_density_of_states_microvolt_per_K": {"300 K": [-6, -8, -22, -22], "600 K": [16, 14, 3, -22], "900 K": [10, 9, 6, -16]}, "seebeck_coefficient_by_axis_microvolt_per_K": {"a": {"300 K": [-125, -137, -142, -18], "600 K": [-76, -79, -100, -60], "900 K": [-58, -60, -70, -81]}, "c": {"300 K": [44, 14, -151, -57], "600 K": [27, 23, -26, -88], "900 K": [5, 3, -13, -88]}}, "conductivity_over_relaxation_time_1e18_per_ohm_m_s": {"300 K": [2.7, 2.9, 5.5, 23], "600 K": [7.4, 7.5, 8.1, 21], "900 K": [11, 11, 12, 19]}, "conductivity_over_relaxation_time_by_axis_1e18_per_ohm_m_s": {"a": {"300 K": [2.7, 2.9, 6.2, 21], "600 K": [6.3, 6.4, 7.4, 18], "900 K": [9.3, 9.3, 9.8, 17]}, "c": {"300 K": [2.7, 2.7, 4.2, 27], "600 K": [9.7, 9.6, 9.6, 25], "900 K": [16, 16, 16, 24]}}, "undoped_seebeck_coefficient_microvolt_per_K": {"300 K": -66, "600 K": -31, "900 K": -29}, "undoped_seebeck_coefficient_with_scattering_by_density_of_states_microvolt_per_K": {"300 K": -5, "600 K": 16, "900 K": 10}, "undoped_seebeck_coefficient_by_axis_microvolt_per_K": {"a": {"300 K": -124, "600 K": -76, "900 K": -58}, "c": {"300 K": 47, "600 K": 28, "900 K": 5}}, "undoped_conductivity_over_relaxation_time_1e18_per_ohm_m_s": {"300 K": 2.7, "600 K": 7.4, "900 K": 11}, "undoped_conductivity_over_relaxation_time_by_axis_1e18_per_ohm_m_s": {"a": {"300 K": 2.7, "600 K": 6.3, "900 K": 9.3}, "c": {"300 K": 2.7, "600 K": 9.7, "900 K": 16}}, "undoped_carriers_of_each_sign_per_cm3": {"300 K": 3e+19, "600 K": 1.3e+20, "900 K": 2.8e+20}, "fermi_level_above_the_conduction_band_bottom_eV": {"300 K": [-0.01, -0.01, 0.03, 0.15], "600 K": [-0.02, -0.02, 0.0, 0.14], "900 K": [-0.02, -0.02, -0.01, 0.12]}, "conductivity_mass_in_electron_masses": {"300 K": [0.5, 0.51, 0.57, 1.2], "600 K": [0.89, 0.9, 0.93, 1.4], "900 K": [1.3, 1.3, 1.3, 1.7]}, "seebeck_mass_in_electron_masses": {"300 K": [1.6, 1.6, 1.7, 1.1], "600 K": [1.6, 1.6, 1.6, 1.3], "900 K": [1.5, 1.5, 1.5, 1.4]}, "highest_power_factor_over_relaxation_time_1e10_W_per_m_K2_s": {"300 K": 13, "600 K": 13, "900 K": 13}, "doping_at_that_power_factor_per_cm3": {"300 K": 2e+20, "600 K": 5e+20, "900 K": 1e+21}, "seebeck_coefficient_at_that_power_factor_microvolt_per_K": {"300 K": -126, "600 K": -97, "900 K": -84}, "with_a_coefficient_of_at_least_100_microvolt_per_K": {"highest_power_factor_over_relaxation_time_1e10_W_per_m_K2_s": {"600 K": 13}, "doping_at_that_power_factor_per_cm3": {"600 K": 4e+20}, "seebeck_coefficient_at_that_power_factor_microvolt_per_K": {"600 K": -100}}, "gap_of_these_bands_eV": 0.0}, "ground_state": {"method": "r²SCAN", "program": "dft", "energy_above_hull_meV_per_atom": 0, "magnetic_order": "none"}, "notes_on_the_results": {"notes": ["The bands are r²SCAN's, corrected by a fit to HSE06's own levels at 46 k-points. Near the edges the fit misses a point that is left out of it by about 16 meV, on average.", "The bands have next to no gap or overlap, against next to no gap or overlap in r²SCAN with spin–orbit coupling. A narrow gap or an overlap can change much with the method, and these results with it. HSE06 places f bands only roughly, so these results would be unreliable if the narrow f bands of La lay near a band edge, which this calculation doesn't tell.", "Within 0.3 eV of their bottom, the conduction bands have minima at a point near k = (0.21, 0.21, 0) (6 valleys), at a point near k = (0, 0, 0.1) (2 valleys, 0.03 eV higher), at a point near k = (0, 0, 0.1) (2 valleys, 0.07 eV higher), at K (2 valleys, 0.22 eV higher) and further off at other points. Here k is in the reciprocal axes of the conventional cell. Near the valence band's top the fit misses one of HSE06's own levels by 29 meV. Valleys with a barrier of under 15 meV between them count as one.", "If the real crystal has a gap, even HSE06 may leave it too narrow or closed, since the structure was relaxed without one, which can move the bonds that set it.", "The undoped crystal's own electrons and holes change the coefficient by 10 μV/K or more up to 10²⁰ per cm³ at 300 K, up to 10²⁰ at 600 K and up to 10²¹ at 900 K, and the second set's often at heavier doping and lower temperature too. Those values hang on the gap, and on giving electrons and holes the same relaxation time.", "The undoped values hang on the gap, and the coefficient above all on the assumption that electrons and holes have the same relaxation time. At 600 and 900 K the two sets disagree even in its sign, so the bands alone don't settle it.", "The highest power factor is sought among the dopings of 10¹⁷ to 10²¹ per cm³ that give the coefficient the carriers' own sign, and leave the Fermi level within 0.5 eV of the gap. At 900 K it is still rising at one of those limits. At 600 and 900 K its coefficient is under 100 μV/K in size, so the carriers' own conduction of heat would leave a poor thermoelectric.", "The remaining notes are on the crystal's structure and ground state.", "The ground state's bands, in r²SCAN, touch or overlap only slightly, and that functional can close a real gap.", "Spin–orbit coupling takes the ground state's density of states at the Fermi level from 0.16 to 0.19 per eV per atom."]}, "run_times": {"this_property": ["r²SCAN+SOC single point with band energies, 6 runs (18 atoms, 150 k-points): from 39 s (bands at 4 k-points) to 4.8 min (bands at 51 k-points) on 16 vCPUs (Intel Xeon), summing to 15 min.", "Gaussian-process model of a hybrid's correction to the bands, 4 runs: 1 to 2 s each on 4 vCPUs (AMD EPYC), summing to 6 s.", "HSE06+SOC single point with band energies, 7 runs (18 atoms, 12 k-points, bands at 6 k-points, light settings): 2.4 to 6.0 min each on 32 vCPUs, summing to 32 min.", "BoltzTraP2, band interpolation and Boltzmann transport (18 atoms, 17 bands, 111 irreducible k-points): 3 s on 4 vCPUs (AMD EPYC).", "BoltzTraP2, band interpolation and search for valleys (18 atoms, 17 bands, 111 irreducible k-points): 2 s on 4 vCPUs (AMD EPYC).", "Together these used 21 vCPU-hours."]}}